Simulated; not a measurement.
{"formula": "C8H17Cl4N3O4Sn", "space_group": "Ima2", "property": "refractive index and optical absorption", "method": {"name": "r²SCAN+rVV10 by independent particles, moved to HSE06's gap, without excitons, local fields, phonons or spin–orbit coupling", "program": "dft", "known_error": "In our tests on three crystals of molecules or rare-gas atoms the refractive index was 6 to 9% too high, partly because their relaxed cells are denser than the measured ones."}, "notes": ["The onsets rest on HSE06's gap, which is too narrow in such crystals, and leave out excitons, which lower a real edge and so take back much of that error, or reverse it. In our two tests, that gap lay 0.3 and 0.4 eV above the measured edge of absorption.", "If this is a halide perovskite, its gap with the coupling is far too narrow: in our tests by 0.5 eV with germanium, and in static cubic cells by 1.1 to 2.1 with tin and 1.5 with lead.", "Coordinates of k are in the reciprocal axes of the conventional cell.", "The remaining notes are on the crystal's structure and ground state.", "In a crystal of molecules, the gap in r²SCAN+rVV10 was typically 35 to 45% narrower than by G₀W₀ in our tests."], "values": {"refractive_index_at_long_wavelengths": 1.64, "electronic_permittivity": 2.68, "refractive_index_at_589_nm": 1.65, "refractive_index_at_589_nm_by_polarisation": {"along a": 1.66, "along b": 1.65, "along c": 1.66}, "birefringence_at_long_wavelengths": 0.006, "birefringence_at_589_nm": 0.006, "abbe_number": 50, "onset_of_direct_absorption_at_1_per_μm_eV": 5.22, "onset_above_band_gap_eV": 0.1, "onset_of_direct_absorption_at_10_per_μm_eV": 6.21, "direct_absorption_at_589_nm_per_μm": 0, "efficiency_of_an_ideal_solar_cell_0.5_μm_thick_by_direct_absorption_percent": 0.0}, "structure": {"cell": {"a": 13.884, "b": 9.837, "c": 11.836}, "sites": [["N", "4b", 0.25, 0.0985, 0], ["N", "8c", 0.0731, 0.6025, 0.0566], ["H", "4b", 0.25, 0.2013, 0.0178], ["H", "8c", 0.0454, 0.1421, 0.4526], ["H", "8c", 0.0456, 0.1424, 0.6605], ["H", "8c", 0.0598, 0.5949, 0.2347], ["H", "8c", 0.0604, 0.5945, 0.8795], ["H", "8c", 0.0948, 0.703, 0.057], ["H", "8c", 0.1051, 0.137, 0.9593], ["H", "8c", 0.1358, 0.5429, 0.0573], ["H", "8c", 0.1713, 0.0628, 0.8486], ["Sn", "4b", 0.25, 0.513, 0.6659], ["C", "8c", 0.016, 0.5734, 0.1604], ["C", "8c", 0.016, 0.5732, 0.953], ["C", "8c", 0.1192, 0.5748, 0.4758], ["C", "8c", 0.1606, 0.0618, 0.94], ["O", "8c", 0.0588, 0.6315, 0.4175], ["O", "8c", 0.1487, 0.6253, 0.5715], ["Cl", "4b", 0.25, 0.0878, 0.5768], ["Cl", "4b", 0.25, 0.6855, 0.8066], ["Cl", "8c", 0.1221, 0.1268, 0.2347]], "relaxed_in": "r²SCAN+rVV10", "starting_structure": "a measured one from the Crystallography Open Database"}, "ground_state": {"method": "r²SCAN+rVV10", "program": "dft", "energy_above_hull_meV_per_atom": 160, "magnetic_order": "none"}, "notes_on_the_results": {"notes": ["Every transition is moved up by 1.03 eV, which makes the least direct gap 5.13 eV, as in HSE06. That is also its band gap, to within 0.02 eV.", "The transition across r²SCAN+rVV10's least direct gap, at a point near k = (0, 0.31, 0), is forbidden or nearly so: its Kane energy 2|p|²/m is under 0.01 eV. The first transition at that point whose mean Kane energy is 1 eV or more lies 2.27 eV higher.", "Some polarisation reaches 1 per μm at 5.20 eV, and at 5.34 eV all of them do, a spread of 0.14 eV. By axis, it is first reached at 5.34 eV along a, 5.24 eV along b and 5.20 eV along c.", "Up to 12 eV, the mean ε₂, smoothed by 0.1 eV, has peaks of 0.84 at 6.4 eV, 2.4 at 7.7 eV, 2.7 at 8.2 eV and 3.5 at 10.2 eV."]}, "run_times": {"this_property": ["HSE06 single point with band energies (74 atoms, 2×2×2 k-mesh, bands at 3 k-points): 53 s on 32 vCPUs (Intel Xeon).", "r²SCAN+rVV10 single point with independent-particle optics (74 atoms, 3×3×3 k-mesh, 318 bands, k·p interpolation between the k-points): 1.9 min on 16 vCPUs (Intel Xeon).", "r²SCAN+rVV10 single point with independent-particle optics (74 atoms, 3×3×3 k-mesh, 1 k-point for the optics, 115 empty bands): 99 s on 16 vCPUs (Intel Xeon).", "Together these used 86 vCPU-minutes."]}}